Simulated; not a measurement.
{"formula": "Mn2Mo3O8", "space_group": "P6_3mc", "property": "the gap and the moments in a hybrid functional", "method": {"name": "a hybrid functional, starting from the crystal as relaxed in r²SCAN+U (U = 1.7 eV on Mn and 2.7 eV on Mo)", "program": "dft", "settings": {"hybrid": "PBE0"}, "run_in": "PBE0", "as_run": ["The DFT code calculated the crystal as relaxed in r²SCAN+U, with no atom moved and in its magnetic order, in PBE0, which has 25% exact exchange at every range, with the rest of exchange and correlation from PBE."], "in_general": "Bands and any moments are made self-consistent in the hybrid from the ground state's magnetic order, with atoms held and without spin–orbit coupling. The less a crystal screens, the more exact exchange it needs. In our tests against 125 nonmagnetic solids' measured gaps, HSE06 was mostly nearer where PBE0 gave under 5 eV, which averaged 0.5 too wide. PBE0 was nearer above. Beyond 6.5 eV both fell short. The DFT code gives the levels and the moments, and our own scripts find the band edges among them."}, "notes": ["The DFT code calculated the crystal as relaxed in r²SCAN+U, with no atom moved and in its magnetic order, in PBE0, which has 25% exact exchange at every range, with the rest of exchange and correlation from PBE."], "values": {"band_gap_by_PBE0_in_eV": 3.38}, "structure": {"cell": {"a": 5.799, "c": 10.303}, "sites": [["Mn", "2b", "1/3", "2/3", 0], ["Mn", "2b", "1/3", "2/3", 0.4381], ["Mo", "6c", 0.1453, 0.8547, 0.7021], ["O", "2a", 0, 0, 0.0637], ["O", "2b", "1/3", "2/3", 0.8031], ["O", "6c", 0.1644, 0.8356, 0.3159], ["O", "6c", 0.4876, 0.5124, 0.5929]], "relaxed_in": "r²SCAN+U (U = 1.7 eV on Mn and 2.7 eV on Mo)", "starting_structure": "a measured one from the Crystallography Open Database"}, "notes_on_the_results": {"notes": ["Band gap (PBE0): 3.38 eV, indirect, from K to L. The least direct gap is 3.40 eV, at M. r²SCAN+U's own gap is 1.98 eV, and direct.", "Moments in PBE0: Mn1 4.05 (4.03 before), Mn2 4.19 (4.17 before) μB, with a net moment of 0.00 μB per formula unit."]}, "run_times": {"this_calculation": ["PBE0 single point with band energies (26 atoms, 32 k-points, bands at 2 k-points, spin-polarised): 2.6 min on 16 vCPUs (AMD EPYC)."]}}